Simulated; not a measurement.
{"material": "YIn on AlN(0001)", "family": "contacts to nitride semiconductors", "design": {"semiconductor": "AlN", "face": "(0001)", "contact": "YIn"}, "name": "YIn on AlN(0001)", "semiconductor": "AlN", "semiconductor_face": "(0001)", "contact": "YIn", "contact_structure": "relaxed from COD 1539397", "contact_space_group": "Pm-3m", "spin": "none, so any magnetic order is left out", "terminating_element": null, "segregated_element": null, "method": "Periodic cells of alternating semiconductor and contact, each with two interfaces and its own orientation of the contact, which takes the strain. The learned potential PET-MAD chose each cell's endings and arrangement. Our DFT code then relaxed all but the semiconductor's middle in r²SCAN (PAW, 480 eV). A barrier joins r²SCAN's Fermi level to the bulk's HSE06 band edges through the electrostatic potential in that middle, with spin–orbit coupling in the valence edge. It is the named face's, and the interface energy is the mean of that face's and the opposite one's. The interface energy is against the bulk semiconductor and the strained contact, whose strain energy is the learned potential's, at the chemical potentials given, which are in the middle of any range that is left free, and against the pure element for any added atoms. That with no reservoir has each cell at the potentials that favour it least, of those that the two crystals allow. A relaxation has settled once its forces are under 0.12 eV/Å and the next step promises under 0.03 eV, or once they are under 0.35 eV/Å and two steps have gained under 0.03 eV.", "check_against_measurements": {"summary": "This method failed its comparison with measurements on such contacts. Against published electron barriers of 13 contacts on GaN and AlN, it was 1.16 eV off (root mean square), though studies of n-type and p-type layers differ by more than that among themselves. Within one study, the difference between two contacts was 1.00 eV off, which is worse than the 0.42 eV of predicting none. AlGaN₂, BN, most compounds and interface energies are unchecked. That comparison came before the search was made to favour stoichiometric faces, and a rerun of most of its cases was still worse than predicting none. The calculated gaps of GaN and AlN are 3.15 and 5.61 eV, against a measured 3.43 (Liu et al., MRS Proceedings) and 6.02 (Physical Review B 82, 075208, 2010). So these values are this method's, and aren't known to be a real contact's.", "properties": {}}, "notes": ["on this polar face the barrier is rough, as the potential's slope in the semiconductor's middle is followed in a straight line to the face", "every interface is clean and at 0 K; the search lets the outer 3 to 4 Å of each crystal mix, which for a reactive metal can take up most or all of the contact, as that may be only 11 Å thick", "the search is short and can miss the lowest arrangement, and the barriers have no image lowering or band bending", "the k-mesh is shifted to leave out the zone's centre, so states at a band's very edge aren't sampled; a negative barrier means that the Fermi level lies in the band, and its size is rough", "VASP supplied the band edges' small steps from the k-mesh to the true extrema, and the spin–orbit shift", "in choosing the cells, any more or less N than a stoichiometric face has was priced at whichever end of the semiconductor's range of chemical potentials favours it least", "the search could add or remove outer atoms, so the element that meets the contact needn't be the one that usually ends this face"], "caution": "Some of these results are doubtful; see the notes after them.", "electron_barrier_eV": 3.06, "hole_barrier_eV": 2.55, "hse06_band_gap_eV": 5.61, "interface_energy_J_per_m2": 1.33, "interface_energy_with_no_reservoir_J_per_m2": 1.81, "values_are": "means over the cells", "cells_without_a_result": 0, "barrier_standard_error_eV": 0.23, "barrier_standard_error_is": "from these cells' scatter", "chemical_potentials_against_the_elements_eV": {"Al": -1.63, "N": -1.63, "Y": -0.62, "In": -0.62}, "cells": [{"contact_face": "(100)", "contact_strains_percent": [1.3, -2.5], "area_angstrom2": 41.8, "formula": "Al44In9N45Y11", "electron_barrier_eV": 3.29, "hole_barrier_eV": 2.32, "interface_energy_J_per_m2": 0.98, "rough_electron_barrier_at_the_opposite_face_eV": 2.04, "k_mesh": [6, 4, 1], "largest_force_eV_per_angstrom": 0.053, "relaxation_settled": true, "thickest_mixed_layer_angstrom": 2.0, "contact_atoms": 20, "contact_atoms_over_3.6_angstrom_from_the_semiconductors": 11, "structure_from_the_learned_potential": {"lattice_angstrom": [[0.0, 5.38, 0.0], [-7.765, -2.69, 0.0], [-3.584, -2.057, 35.79]], "species": ["In", "In", "In", "Y", "Y", "Y", "N", "N", "N", "N", "N", "Al", "Al", "Al", "Al", "Al", "N", "N", "N", "N", "N", "Al", "Al", "Al", "Al", "Al", "N", "N", "N", "N", "N", "Al", "Al", "Al", "Al", "Al", "N", "N", "N", "N", "N", "Al", "Al", "Al", "Al", "Al", "N", "N", "N", "N", "N", "Al", "Al", "Al", "Al", "Al", "N", "N", "N", "N", "N", "Al", "Al", "Al", "Al", "Al", "N", "N", "N", "N", "N", "Al", "Al", "Al", "Al", "Al", "N", "N", "N", "N", "N", "Al", "Al", "Al", "Al", "Al", "N", "N", "N", "N", "N", "Al", "Al", "Al", "Y", "Y", "Al", "In", "In", "In", "Y", "Y", "Y", "In", "In", "In", "Y", "Y", "Y"], "cartesian_positions_angstrom": [[-7.26, -1.582, -14.164], [-2.138, 3.8, -14.166], [-4.698, 1.264, -14.12], [-4.702, -1.44, -12.247], [-2.003, 1.062, -12.176], [-7.388, 1.048, -12.164], [-1.523, 2.599, -10.41], [-0.029, 5.284, -10.404], [-6.195, 0.015, -10.375], [-3.128, 0.026, -10.362], [-4.658, 2.804, -10.235], [-7.731, -0.972, -9.728], [-1.592, 4.412, -9.725], [-6.171, 1.826, -9.649], [-3.144, 1.834, -9.641], [-4.658, -0.798, -9.551], [-7.755, -0.915, -7.83], [-1.564, 4.465, -7.828], [-6.211, 1.792, -7.782], [-3.105, 1.794, -7.777], [-4.659, -0.87, -7.716], [-0.012, 5.37, -7.187], [-1.54, 2.681, -7.184], [-6.232, 0.003, -7.148], [-4.66, 2.694, -7.15], [-3.086, 0.003, -7.148], [-6.221, 0.0, -5.275], [-3.097, 0.0, -5.274], [-4.66, 2.687, -5.276], [-0.005, -0.002, -5.298], [-1.548, 2.688, -5.297], [-0.004, 1.788, -4.669], [-4.659, -0.895, -4.671], [-6.216, 1.794, -4.669], [-1.55, 4.479, -4.669], [-3.102, 1.794, -4.669], [0.0, 1.793, -2.781], [-4.659, -0.897, -2.781], [-6.212, 1.793, -2.781], [-1.553, 4.483, -2.781], [-3.106, 1.793, -2.781], [-6.212, 0.0, -2.193], [-3.106, 0.0, -2.193], [-4.659, 2.69, -2.193], [0.0, 0.0, -2.193], [-1.553, 2.69, -2.193], [-6.212, 0.0, -0.294], [-3.106, 0.0, -0.294], [-4.659, 2.69, -0.294], [0.0, 0.0, -0.294], [-1.553, 2.69, -0.294], [0.0, 1.793, 0.294], [-4.659, -0.897, 0.294], [-6.212, 1.793, 0.294], [-1.553, 4.483, 0.294], [-3.106, 1.793, 0.294], [0.0, 1.793, 2.193], [-4.659, -0.897, 2.193], [-6.212, 1.793, 2.193], [-1.553, 4.483, 2.193], [-3.106, 1.793, 2.193], [-6.212, 0.0, 2.781], [-3.106, 0.0, 2.781], [-4.659, 2.69, 2.781], [0.0, 0.0, 2.781], [-1.553, 2.69, 2.781], [-6.21, -0.001, 4.684], [-3.106, 0.002, 4.675], [-4.656, 2.69, 4.692], [-0.003, -0.001, 4.684], [-1.556, 2.69, 4.692], [0.001, 1.794, 5.261], [-4.651, -0.891, 5.268], [-6.213, 1.794, 5.261], [-1.562, 4.489, 5.268], [-3.106, 1.782, 5.28], [-6.216, 1.794, 7.167], [-7.761, -0.896, 7.168], [-1.565, 4.495, 7.172], [-4.646, -0.884, 7.172], [-3.106, 1.774, 7.194], [-1.554, 2.709, 7.724], [-4.659, 2.709, 7.724], [-6.199, -0.004, 7.736], [-0.012, -0.005, 7.736], [-3.106, -0.026, 7.851], [-1.558, 2.671, 9.604], [-4.657, 2.671, 9.604], [-6.301, 0.048, 9.638], [-7.675, -2.642, 9.638], [-3.106, 0.01, 9.774], [-3.108, 1.822, 10.102], [-0.041, 1.807, 10.09], [-6.171, 1.805, 10.096], [-1.434, 4.466, 10.93], [-4.778, -0.914, 10.93], [-3.102, 2.129, 12.761], [-0.192, 1.78, 13.198], [-6.012, 1.772, 13.198], [-3.102, -0.633, 13.781], [-0.467, 4.46, 15.493], [-5.733, -0.933, 15.493], [-3.095, 1.841, 15.742], [-0.44, 1.804, 17.535], [-5.747, 1.751, 17.536], [-3.114, -0.873, 17.6], [-0.523, 4.519, 19.542], [-5.688, -0.924, 19.579], [-3.094, 1.78, 19.563]]}, "structure_relaxed_in_r2scan": {"lattice_angstrom": [[0.0, 5.38, 0.0], [-7.765, -2.69, 0.0], [-3.588, -2.069, 35.583]], "species": ["In", "In", "In", "Y", "Y", "Y", "N", "N", "N", "N", "N", "Al", "Al", "Al", "Al", "Al", "N", "N", "N", "N", "N", "Al", "Al", "Al", "Al", "Al", "N", "N", "N", "N", "N", "Al", "Al", "Al", "Al", "Al", "N", "N", "N", "N", "N", "Al", "Al", "Al", "Al", "Al", "N", "N", "N", "N", "N", "Al", "Al", "Al", "Al", "Al", "N", "N", "N", "N", "N", "Al", "Al", "Al", "Al", "Al", "N", "N", "N", "N", "N", "Al", "Al", "Al", "Al", "Al", "N", "N", "N", "N", "N", "Al", "Al", "Al", "Al", "Al", "N", "N", "N", "N", "N", "Al", "Al", "Al", "Y", "Y", "Al", "In", "In", "In", "Y", "Y", "Y", "In", "In", "In", "Y", "Y", "Y"], "cartesian_positions_angstrom": [[-7.247, -1.548, -14.156], [-2.156, 3.808, -14.14], [-4.676, 1.314, -14.081], [-4.7, -1.385, -12.239], [-2.009, 1.088, -12.194], [-7.378, 1.084, -12.182], [-1.525, 2.602, -10.352], [-0.026, 5.287, -10.348], [-6.19, 0.019, -10.335], [-3.131, 0.028, -10.323], [-4.659, 2.807, -10.192], [-7.73, -0.967, -9.728], [-1.592, 4.417, -9.725], [-6.169, 1.825, -9.65], [-3.147, 1.833, -9.644], [-4.658, -0.804, -9.544], [-7.753, -0.913, -7.803], [-1.565, 4.467, -7.802], [-6.212, 1.793, -7.759], [-3.105, 1.796, -7.755], [-4.659, -0.867, -7.693], [-0.011, 5.371, -7.193], [-1.541, 2.682, -7.191], [-6.232, 0.005, -7.153], [-4.66, 2.695, -7.161], [-3.087, 0.006, -7.153], [-6.22, 0.002, -5.264], [-3.098, 0.002, -5.264], [-4.659, 2.688, -5.268], [-0.005, -0.001, -5.287], [-1.548, 2.689, -5.286], [-0.004, 1.789, -4.676], [-4.659, -0.894, -4.679], [-6.216, 1.796, -4.677], [-1.549, 4.479, -4.677], [-3.102, 1.796, -4.677], [0.0, 1.793, -2.781], [-4.659, -0.897, -2.781], [-6.212, 1.793, -2.781], [-1.553, 4.483, -2.781], [-3.106, 1.793, -2.781], [-6.212, 0.0, -2.193], [-3.106, 0.0, -2.193], [-4.659, 2.69, -2.193], [0.0, 0.0, -2.193], [-1.553, 2.69, -2.193], [-6.212, 0.0, -0.294], [-3.106, 0.0, -0.294], [-4.659, 2.69, -0.294], [0.0, 0.0, -0.294], [-1.553, 2.69, -0.294], [0.0, 1.793, 0.294], [-4.659, -0.897, 0.294], [-6.212, 1.793, 0.294], [-1.553, 4.483, 0.294], [-3.106, 1.793, 0.294], [0.0, 1.793, 2.193], [-4.659, -0.897, 2.193], [-6.212, 1.793, 2.193], [-1.553, 4.483, 2.193], [-3.106, 1.793, 2.193], [-6.212, 0.0, 2.781], [-3.106, 0.0, 2.781], [-4.659, 2.69, 2.781], [0.0, 0.0, 2.781], [-1.553, 2.69, 2.781], [-6.208, -0.004, 4.676], [-3.106, -0.002, 4.668], [-4.656, 2.69, 4.682], [-0.004, -0.004, 4.676], [-1.556, 2.69, 4.682], [0.0, 1.791, 5.265], [-4.649, -0.892, 5.281], [-6.212, 1.791, 5.264], [-1.563, 4.487, 5.28], [-3.106, 1.78, 5.281], [-6.211, 1.787, 7.156], [-7.765, -0.902, 7.157], [-1.567, 4.491, 7.18], [-4.645, -0.888, 7.181], [-3.106, 1.77, 7.175], [-1.561, 2.696, 7.735], [-4.652, 2.696, 7.736], [-6.209, -0.01, 7.747], [-0.003, -0.011, 7.743], [-3.105, -0.011, 7.875], [-1.568, 2.636, 9.599], [-4.644, 2.638, 9.6], [-6.332, 0.044, 9.637], [-7.645, -2.648, 9.63], [-3.103, 0.038, 9.805], [-3.106, 1.838, 10.204], [-0.053, 1.783, 10.103], [-6.158, 1.788, 10.114], [-1.421, 4.441, 10.893], [-4.785, -0.935, 10.895], [-3.118, 2.664, 12.902], [-0.395, 1.666, 13.153], [-5.82, 1.69, 13.131], [-3.08, -0.119, 13.626], [-0.514, 4.403, 15.276], [-5.677, -0.985, 15.266], [-3.103, 1.942, 15.804], [-0.388, 1.79, 17.427], [-5.794, 1.732, 17.421], [-3.121, -0.798, 17.453], [-0.543, 4.524, 19.364], [-5.675, -0.919, 19.411], [-3.091, 1.813, 19.455]]}}, {"contact_face": "(111)", "contact_strains_percent": [1.3, 1.3], "area_angstrom2": 25.1, "formula": "Al27In5N27Y7", "electron_barrier_eV": 2.83, "hole_barrier_eV": 2.78, "interface_energy_J_per_m2": 1.69, "rough_electron_barrier_at_the_opposite_face_eV": 2.4, "k_mesh": [6, 6, 1], "largest_force_eV_per_angstrom": 0.03, "relaxation_settled": true, "thickest_mixed_layer_angstrom": 2.0, "contact_atoms": 12, "contact_atoms_over_3.6_angstrom_from_the_semiconductors": 7, "structure_from_the_learned_potential": {"lattice_angstrom": [[0.0, 5.38, 0.0], [-4.659, -2.69, 0.0], [-1.555, 0.901, 36.288]], "species": ["Y", "In", "Y", "Y", "N", "N", "N", "Al", "Al", "Al", "N", "N", "N", "Al", "Al", "Al", "N", "N", "N", "Al", "Al", "Al", "N", "N", "N", "Al", "Al", "Al", "N", "N", "N", "Al", "Al", "Al", "N", "N", "N", "Al", "Al", "Al", "N", "N", "N", "Al", "Al", "Al", "N", "N", "N", "Al", "Al", "Al", "N", "N", "N", "Al", "Al", "Y", "Al", "In", "Y", "In", "Y", "In", "Y", "In"], "cartesian_positions_angstrom": [[-3.106, 3.58, -15.171], [-1.55, 0.894, -13.765], [0.001, 3.582, -12.698], [-3.107, -1.795, -11.855], [-1.573, 2.746, -10.345], [-4.599, 2.674, -10.345], [-3.148, -0.048, -10.346], [-1.502, -0.851, -9.654], [-3.09, 1.723, -9.654], [-0.068, 1.81, -9.654], [-3.098, 1.782, -7.788], [-1.548, -0.886, -7.788], [-0.012, 1.791, -7.788], [-4.652, 2.689, -7.161], [-1.557, 2.694, -7.161], [-3.109, -0.007, -7.161], [-3.107, -0.003, -5.284], [0.002, -0.001, -5.285], [-1.554, 2.691, -5.285], [-0.001, 1.793, -4.668], [-1.553, 4.483, -4.668], [-3.106, 1.792, -4.668], [0.0, 1.793, -2.781], [-1.553, 4.483, -2.781], [-3.106, 1.793, -2.781], [-3.106, 0.0, -2.193], [0.0, 0.0, -2.193], [-1.553, 2.69, -2.193], [-3.106, 0.0, -0.294], [0.0, 0.0, -0.294], [-1.553, 2.69, -0.294], [0.0, 1.793, 0.294], [-1.553, 4.483, 0.294], [-3.106, 1.793, 0.294], [0.0, 1.793, 2.193], [-1.553, 4.483, 2.193], [-3.106, 1.793, 2.193], [-3.106, 0.0, 2.781], [0.0, 0.0, 2.781], [-1.553, 2.69, 2.781], [-3.104, 0.001, 4.687], [-0.001, -0.002, 4.687], [-1.553, 2.692, 4.687], [0.0, 1.793, 5.258], [-1.553, 4.483, 5.272], [-3.106, 1.794, 5.267], [-4.658, -0.895, 7.16], [-3.105, 1.794, 7.177], [-1.552, 4.484, 7.189], [-4.652, -2.67, 7.75], [-1.539, 2.677, 7.75], [-3.123, -0.003, 7.751], [-4.656, 2.647, 9.652], [-3.068, 0.028, 9.652], [-1.592, 2.711, 9.651], [-1.553, -0.895, 10.079], [-3.105, 1.796, 10.146], [-4.659, -0.895, 10.94], [-3.059, 1.799, 12.986], [-1.536, 4.486, 13.118], [-0.001, 1.79, 14.668], [-3.105, 1.79, 15.78], [-1.553, -0.903, 16.726], [-4.656, -0.903, 17.908], [-3.108, 1.788, 18.985], [-1.554, -0.9, 20.064]]}, "structure_relaxed_in_r2scan": {"lattice_angstrom": [[0.0, 5.38, 0.0], [-4.659, -2.69, 0.0], [-1.563, 0.877, 36.613]], "species": ["Y", "In", "Y", "Y", "N", "N", "N", "Al", "Al", "Al", "N", "N", "N", "Al", "Al", "Al", "N", "N", "N", "Al", "Al", "Al", "N", "N", "N", "Al", "Al", "Al", "N", "N", "N", "Al", "Al", "Al", "N", "N", "N", "Al", "Al", "Al", "N", "N", "N", "Al", "Al", "Al", "N", "N", "N", "Al", "Al", "Al", "N", "N", "N", "Al", "Al", "Y", "Al", "In", "Y", "In", "Y", "In", "Y", "In"], "cartesian_positions_angstrom": [[-3.11, 3.588, -15.525], [-1.558, 0.896, -14.036], [-0.004, 3.588, -13.763], [-3.107, -1.791, -11.84], [-1.605, 2.732, -10.282], [-4.596, 2.714, -10.282], [-3.116, -0.066, -10.281], [-1.487, -0.855, -9.653], [-3.102, 1.716, -9.654], [-0.069, 1.829, -9.653], [-3.104, 1.78, -7.757], [-1.542, -0.888, -7.756], [-0.013, 1.798, -7.756], [-4.652, 2.693, -7.17], [-1.559, 2.694, -7.17], [-3.107, -0.007, -7.17], [-3.106, -0.003, -5.271], [0.003, 0.001, -5.271], [-1.555, 2.692, -5.271], [-0.001, 1.794, -4.679], [-1.552, 4.484, -4.679], [-3.106, 1.792, -4.679], [0.0, 1.793, -2.781], [-1.553, 4.483, -2.781], [-3.106, 1.793, -2.781], [-3.106, 0.0, -2.193], [0.0, 0.0, -2.193], [-1.553, 2.69, -2.193], [-3.106, 0.0, -0.294], [0.0, 0.0, -0.294], [-1.553, 2.69, -0.294], [0.0, 1.793, 0.294], [-1.553, 4.483, 0.294], [-3.106, 1.793, 0.294], [0.0, 1.793, 2.193], [-1.553, 4.483, 2.193], [-3.106, 1.793, 2.193], [-3.106, 0.0, 2.781], [0.0, 0.0, 2.781], [-1.553, 2.69, 2.781], [-3.105, -0.0, 4.679], [-0.001, -0.001, 4.679], [-1.554, 2.691, 4.679], [-0.0, 1.793, 5.267], [-1.553, 4.483, 5.276], [-3.106, 1.793, 5.272], [-4.66, -0.897, 7.161], [-3.106, 1.793, 7.171], [-1.552, 4.483, 7.179], [-4.654, -2.677, 7.765], [-1.544, 2.68, 7.763], [-3.119, -0.004, 7.762], [-4.655, 2.627, 9.656], [-3.056, 0.029, 9.651], [-1.608, 2.718, 9.652], [-1.554, -0.898, 10.111], [-3.104, 1.79, 10.184], [-4.665, -0.895, 10.92], [-3.09, 1.604, 12.891], [-1.532, 4.428, 13.099], [0.018, 1.801, 14.491], [-3.077, 1.845, 15.677], [-1.534, -0.861, 16.627], [-4.651, -0.871, 17.8], [-3.111, 1.79, 18.95], [-1.566, -0.911, 19.841]]}}], "notes_on_the_results": {"notes": ["in all of its cells the two crystals have mixed, so the interface isn't abrupt: the barrier there is that of the mixed layer found, and not of the contact's own crystal and face, and the interface energy includes the heat of that reaction, as far as this thin cell and short search let it go", "the search could add or remove atoms at the chemical potentials given, as if from a reservoir, and the interface energy includes what that gained; had the two crystals been their only source, with pure elements left over, the same cells would give 1.81 J/m², or less if those elements reacted in turn"]}, "run_times": ["structure search with the learned potential PET-MAD, 2 runs (66 to 109 atoms): 311 to 446 s each on 16 vCPUs (AMD EPYC).", "r²SCAN relaxation in our DFT code, 2 runs (66 to 109 atoms): 161 to 215 s each on 16 vCPUs (Intel Xeon).", "r²SCAN single point in our DFT code (109 atoms): 268 s on 16 vCPUs (Intel Xeon).", "r²SCAN single point in our DFT code (66 atoms): 90 s on 16 vCPUs (Intel Xeon)."]}